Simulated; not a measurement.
{"formula": "RbBS3", "space_group": "P2_1/c", "property": "point defect", "of": {"defect": "O on S's site", "site": ["S", "4e", 0.0557, 0.6962, 0.8731]}, "method": {"name": "r²SCAN supercell at one k-point, searched from several starting structures in PBEsol, corrected for its size, and set against HSE06's band edges", "program": "VASP 6.6.1, with our DFT code for the band edges and the permittivity, and pydefect 0.10.1 for the correction", "known_error": "This sort of defect wasn't checked systematically, but donors' levels deeper than 0.1 eV were 0.4 eV from measured ones on average, and anion vacancies' 0.6 eV, and localised holes were up to 0.8 eV too deep; formation energies were 0.5 eV off for Schottky and Frenkel pairs, nearly all in halides, and a like calculation of neutral oxygen vacancies was 0.8 eV off."}, "notes": ["O₂ is taken as no richer than at 1000 K and 1 bar, and all else is at 0 K.", "An electron that might trap itself beside it wasn't sought. Only the nearest neighbours are listed, so longer bonds may be left out. HSE06 often makes so wide a gap too narrow, by a few tenths of an eV or, in the widest, by over 2 eV, so levels may lie further from one edge or both than is given, and one just inside the true gap may be missed. The edges' error also passes into the formation energies of charged states, and of those with a shallow or localised carrier.", "The remaining notes are on the crystal's structure and ground state.", "The gap in r²SCAN is typically 20 to 30% too narrow, by our tests."], "caution": "Some of these results are doubtful; see the notes after them.", "structure": {"cell": {"a": 7.128, "b": 11.925, "c": 5.83, "beta": 105.04}, "sites": [["Rb", "4e", 0.2412, 0.0802, 0.2976], ["B", "4e", 0.2084, 0.7317, 0.1839], ["S", "4e", 0.0557, 0.6962, 0.8731], ["S", "4e", 0.31, 0.5972, 0.348], ["S", "4e", 0.4337, 0.6772, 0.6689]], "relaxed_in": "r²SCAN", "starting_structure": "a measured one from the Crystallography Open Database"}, "values": {"host_band_gap_eV": 3.47, "stable_charges": [1, 0], "further_charges_may_be_stable": true, "transition_levels": [{"charges": "+1/0", "above_valence_band_eV": 0.49, "below_conduction_band_eV": 2.98, "kind": "hole localised at the defect"}], "formation_energy_with_fermi_level_at_valence_band_top_eV": {"+1": 0.19, "0": 0.68}, "formation_energy_with_fermi_level_in_mid_gap_eV": 0.68, "growth_for_these_energies": {"favours_the_defect": "most", "chemical_potentials_from_elements_at_0_K_eV": {"O": -3.24, "S": -0.12}, "in_equilibrium_with": ["solid RbBS₂ from the Materials Project", "solid Rb₂S₅ from the Materials Project", "solid Rb₅B₁₉O₃₁ from the Materials Project"]}, "unpaired_electrons": {"+1": 1, "0": 0}}, "ground_state": {"method": "r²SCAN", "program": "our DFT code", "energy_above_hull_meV_per_atom": 0, "magnetic_order": "none"}, "notes_on_the_results": {"notes": ["Charges from +2 to −2 were calculated, in a supercell of 60 atoms whose images lie 10.3 Å apart. There, at one mean-value k-point, away from Γ, VASP relaxed 19 defect structures with PBEsol, and then, with r²SCAN, the best at each charge that the defect held. A relaxation stops, often at its first step in the second functional, once it is predicted to gain under 4 meV more in the first or 8 meV in the second, and that gain is counted. One that runs out of steps may have up to 50 meV left. The size correction (after Kumagai and Oba) uses a static permittivity of 5.9 to 9.0 by axis. Of three sites it is on the one that is lowest at a charge of 0, by 0.93 and 0.94 eV in PBEsol. Its other charges were started only there, and on another site its levels may differ.", "Aligned by the mean electrostatic potential, HSE06's valence-band top lies 0.46 eV below r²SCAN's, and its conduction-band bottom 0.32 eV above r²SCAN's, whose gap is 2.69 eV with the supercell's settings. Unless it is said below, a deep level stays put while those edges move, so its depth changes by that edge's shift.", "At the level (+1/0) the hole is localised on a bonded pair of S that were 2.08 Å apart. Its energy is taken from the orbital that it empties, in the distorted cell with that orbital filled, since r²SCAN would spread it out, and moves with the valence-band top from r²SCAN to HSE06.", "At a charge of 0, it has 2 B at 1.43 to 1.46 Å, where S had 2 B at 1.90 to 1.94 Å, and lies 0.6 Å off the site. At a charge of −1, with one unpaired electron and 88% of the atoms' spin on two S, it has 2 B at 1.45 Å, where S had 2 B at 1.90 to 1.94 Å, and lies 0.6 Å off the site, and one S atom has moved 0.7 Å towards the defect's site. At a charge of −2, it has 2 B at 1.42 to 1.46 Å, where S had 2 B at 1.90 to 1.94 Å, and lies 0.7 Å off the site, and one S atom has moved 1.2 Å towards the defect's site. At a charge of +1 the defect has the localised hole. It is shared by two S that were already bonded, and hold 38% of its orbital each. Their bond shortens from 2.08 to 1.98 Å. The first S's bond to B, of 1.99 Å, lengthens by 0.06 Å, and its 3 bonds to Rb, of 3.43 to 3.70 Å, lengthen by between 0.02 and 0.34 Å.", "The following capture's numbers are only for information, and aren't settled, since the energy of one of its two charges isn't. At a charge of −1 the defect can capture a hole from the valence-band top, which frees 2.42 eV. The atoms then move, by 5.2 amu^½ Å in mass-weighted distance, and give 1.67 eV to phonons, so the emission peaks at 0.75 eV. Of that relaxation, 0.18 eV is the correction for the cell's size, mostly for the ions' polarisation beyond it. The motion and its forces are only those within the cell. By the forces that set off that motion, the phonons' mean energy is 26 meV, and so the Huang–Rhys factor is 64. That makes the band 0.49 eV wide at half its height in the cold, and 0.72 eV at 300 K. The two states' parabolas cross 0.08 eV up, which is the classical barrier to capture without light. Any error in HSE06's gap passes into these energies.", "At a charge of −1, but for the move of the conduction-band bottom to HSE06's, electrons are bound hardly more deeply than in the perfect crystal, if at all, and may lie on the host. So that charge isn't counted. By this method a hole also traps itself in the perfect crystal, by 0.26 eV, so no more than the rest of its depth binds it to the defect. Whether a charge more negative than 0 is stable isn't known, since that turns on an energy that this method can't give.", "These numbers aren't settled, and are only for information. With the Fermi level at the valence-band top, the formation energy came out at 3.11 eV at a charge of −1 and 5.53 eV at −2. Counted from the valence-band top, the runs put the level (0/−1) at 2.42 eV and the level (−1/−2) at 2.42 eV."]}, "run_times": {"this_property": ["Our DFT code, r²SCAN single point (20 atoms, 24 k-points): 10 s on 4 vCPUs (Intel Xeon).", "Our DFT code, HSE06 single point with band energies (20 atoms, 24 k-points, bands at 4 k-points): 93 s on 32 vCPUs (AMD EPYC).", "Our DFT code, r²SCAN single point with band energies (20 atoms, 40 k-points, bands at 4 k-points): 23 s on 4 vCPUs (AMD EPYC).", "Our DFT code, r²SCAN DFPT Γ-point phonons, permittivity and Born charges with their ground state (20 atoms, 40 k-points, further k-points of its own for the field's response): 43 s on 16 vCPUs (AMD EPYC).", "pydefect, finite-size charge corrections, 35 runs: 2 to 4 s each on 4 vCPUs, summing to 94 s.", "Its runs, timed or not, include those on the perfect crystal, and any on an element, but not those behind its hull of competing phases."]}}